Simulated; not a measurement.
{"formula": "Ca3LuSb3", "space_group": "Cc", "property": "electric field gradients and quadrupole couplings", "method": {"name": "r²SCAN+rVV10", "program": "dft", "known_error": "In our tests on 74 crystals, 83 quadrupole couplings of various elements lay typically 10% from the measured ones, and within 25% four times in five, though small ones can be far off."}, "notes": ["The gradients are for atoms at rest. Vzz is the tensor's principal value of largest size. A coupling is the size of eQVzz/h, for the isotope's tabulated quadrupole moment Q (Stone, IAEA, INDC(NDS)-0833, 2021). A site's number counts its element's sites in the structure's order.", "Spin–orbit coupling is left out, which can move the gradients at and beside Lu and Sb. In our tests it moved some heavy elements' by next to nothing, and Bi's in Bi₂Se₃ by over half.", "The remaining notes are on the crystal's structure and ground state.", "Without spin–orbit coupling, a narrow gap in r²SCAN+rVV10 of a compound of Sb, Te, Hg or Tl can be too wide as well as too narrow.", "With spin–orbit coupling a gap in r²SCAN+rVV10 is usually too narrow, so it needn't be nearer the real one than the gap without."], "caution": "Some of these results are doubtful; see the notes after them.", "values": {"sites": {"Ca1": {"Vzz_1e21_V_per_m2": 0.6, "asymmetry": 0.93, "isotope": "43Ca", "quadrupole_coupling_size_MHz": 0.589, "highest_NQR_line_MHz": 0.115}, "Ca2": {"Vzz_1e21_V_per_m2": 0.76, "asymmetry": 0.47, "isotope": "43Ca", "quadrupole_coupling_size_MHz": 0.75, "highest_NQR_line_MHz": 0.157}, "Ca3": {"Vzz_1e21_V_per_m2": 0.69, "asymmetry": 0.84, "isotope": "43Ca", "quadrupole_coupling_size_MHz": 0.685, "highest_NQR_line_MHz": 0.136}, "Lu": {"Vzz_1e21_V_per_m2": -3.09, "asymmetry": 0.55, "isotope": "175Lu", "quadrupole_coupling_size_MHz": 261, "highest_NQR_line_MHz": 54.2}, "Sb1": {"Vzz_1e21_V_per_m2": 6.64, "asymmetry": 0.16, "Vzz_axis": "at 89° to its shortest bond (to Lu)", "isotope": "121Sb", "quadrupole_coupling_size_MHz": 87.2, "highest_NQR_line_MHz": 26.0}, "Sb2": {"Vzz_1e21_V_per_m2": 4.31, "asymmetry": 0.18, "Vzz_axis": "at 82° to its shortest bond (to Lu)", "isotope": "121Sb", "quadrupole_coupling_size_MHz": 56.6, "highest_NQR_line_MHz": 16.9}, "Sb3": {"Vzz_1e21_V_per_m2": 8.69, "asymmetry": 0.11, "Vzz_axis": "at 86° to its shortest bond (to Ca)", "isotope": "121Sb", "quadrupole_coupling_size_MHz": 114, "highest_NQR_line_MHz": 34.1}}}, "structure": {"cell": {"a": 9.313, "b": 13.063, "c": 8.087, "beta": 125.03}, "sites": [["Ca", "4a", 0, 0.0002, 0], ["Ca", "4a", 0.0995, 0.248, 0.2113], ["Ca", "4a", 0.3142, 0.1791, 0.8458], ["Lu", "4a", 0.0681, 0.4254, 0.8505], ["Sb", "4a", 0.239, 0.3827, 0.6014], ["Sb", "4a", 0.3218, 0.0593, 0.4837], ["Sb", "4a", 0.4259, 0.3096, 0.2211]], "relaxed_in": "r²SCAN+rVV10", "starting_structure": "a guess, made by putting other elements into another crystal's structure, and relaxing or resizing it with learned potentials"}, "ground_state": {"method": "r²SCAN+rVV10", "program": "dft", "energy_above_hull_meV_per_atom": 7, "magnetic_order": "none"}, "notes_on_the_results": {"notes": ["By Löwdin's projections, Sb1's p orbital along the axis of Vzz holds 1.36 electrons, and the two across it 1.40 each on average; Sb2's p orbital along the axis of Vzz holds 1.37 electrons, and the two across it 1.39 each on average; Sb3's p orbital along the axis of Vzz holds 1.34 electrons, and the two across it 1.41 each on average. These counts move charge from anions to cations, so they compare only between sites with like neighbours, and to about 0.03 electron. In our tests an imbalance of under 0.2 electron followed the gradient poorly.", "Where the asymmetry is near 1, Vzz's sign and axis say little.", "The remaining notes are on the crystal's structure and ground state.", "The crystal lies 7 meV per atom above another structure of this formula, one from our own calculations in space group R3c."]}, "run_times": {"this_property": ["r²SCAN+rVV10 single point with electric field gradients (14 atoms, 96 k-points): 33 s on 16 vCPUs (Intel Xeon).", "r²SCAN+rVV10 single point (14 atoms, 96 k-points): 50 s on 16 vCPUs (Intel Xeon).", "Together these used 22 vCPU-minutes."]}}